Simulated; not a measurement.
{"formula": "VO2", "space_group": "P2_1/c", "property": "core-level shift in X-ray photoemission", "of": {"line": "V 2p", "reference": "vanadium, in space group 229"}, "method": {"name": "r²SCAN without a U or spin–orbit coupling, with a core electron lifted to the Fermi level on one atom in a supercell of 72 atoms, and the valence electrons relaxed (ΔSCF). Our own script subtracts the reference crystal's result", "program": "VASP 6.6.1", "known_error": "Our only tests on magnets were ten lines of Fe, Co, Ni, NiO, Co₃Sn₂S₂, CuBi₂O₄ and VN (to which r²SCAN gives moments), of which divalent Cu's lay 1.5 eV below the measured one, and the others from 0.7 below to 0.4 above, while in ionic oxides without moments most lines were about 1 eV too high."}, "notes": ["A positive shift is a higher binding energy than the reference's. The initial-state part is from the level's depth in the ground state, and the screening part is positive where the hole is screened less well than in the reference. Satellites, vibrations and surfaces are left out.", "The level's depth is from the crystal's own cell, and the screening part from two runs of the supercell with the same settings, with the hole and without. There the hole's atom is a species of its own, and the others may have softer PAW files.", "The reference was calculated at its measured structure.", "The remaining notes are on the crystal's structure and ground state.", "A real form can lie above another if it is made at high pressure or temperature. DFT can also misrank two forms, as r²SCAN puts rutile above anatase, and hcp Co above bcc.", "r²SCAN+U can choose the wrong magnetic order, or give one to a crystal that really has none.", "A U can give moments to a compound with one d electron that really has none, as it does the metal SrVO₃, and VO₂, whose ions really pair."], "caution": "Some of these results are doubtful; see the notes after them.", "values": {"binding_energy_from_the_fermi_level_eV": 513.11, "binding_energy_shift_eV": 1.01, "initial_state_part_eV": 1.78, "screening_part_eV": -0.77, "counted_from": "the Fermi level", "reference_counted_from": "the Fermi level"}, "structure": {"cell": {"a": 5.362, "b": 4.457, "c": 5.35, "beta": 111.94}, "sites": [["V", "4e", 0.2482, 0.01, 0.2364], ["O", "4e", 0.1021, 0.7019, 0.4053], ["O", "4e", 0.4017, 0.2005, 0.6085]], "relaxed_in": "r²SCAN+U (U = 1 eV on V)", "starting_structure": "a measured one from the Crystallography Open Database"}, "ground_state": {"method": "r²SCAN+U", "program": "our DFT code", "energy_above_hull_meV_per_atom": 9, "magnetic_order": "ferromagnetic", "kind_of_order_is_decided_in_this_method": false}, "notes_on_the_results": {"notes": ["The spins were started in the crystal's ferromagnetic order, but without its U. The reference, vanadium, is calculated with no moments allowed, so any shift includes what the moments themselves do. The calculated moment on V, if it is real, would split the line into a multiplet. That is left out, since the level is averaged over both spins, so a spectrum's tallest peak may lie elsewhere. The hole changes its atom's valence moment from 0.8 to 2.1 μB. A real line then has satellites, and this is the energy of its best screened part.", "A magnetic oxide or halide that has no gap here may be a false metal, whose orbitals can rearrange throughout the supercell once the hole lowers the symmetry, and so make the hole too cheap. A cell of 24 atoms gives the same cost within 0.1 eV, which shows no sign of such a rearrangement. It doesn't tell whether the real crystal has a gap.", "Its ground state has a gap, but any that it has in VASP's r²SCAN is too narrow to be told from none on this mesh, so it is treated as a metal.", "The remaining notes are on the crystal's structure and ground state.", "The crystal lies 9 meV per atom above another structure of this formula, one from our own calculations in space group P2_1/c too but with its atoms arranged differently.", "The magnetic order is undecided, since the lowest states are too close to rank with confidence.", "The gap depends on the order: in r²SCAN+U and on the same k-points, another state, with opposed spins and no net moment, has a gap that is 0.41 eV wider."]}, "run_times": {"this_property": ["VASP, r²SCAN ground state with its core levels, 2 runs: 14 s (1 atom, 25×25×25 k-mesh) and 24 min (12 atoms, 392 k-points, spin-polarised) on 16 vCPUs (AMD EPYC).", "VASP, r²SCAN ΔSCF core-level binding energy from a ground state and a core-hole run, 3 runs: from 2.9 min (27 atoms, 4×4×4 k-mesh) to 68 min (72 atoms, 36 k-points, spin-polarised) on 16 vCPUs (AMD EPYC), summing to 95 min.", "Together these used 32 vCPU-hours.", "Its runs, timed or not, include those on its reference."]}}